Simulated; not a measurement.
{"formula": "Ge4TeSe3", "space_group": "R3m", "property": "Seebeck coefficient against doping and temperature", "of": {"carriers": "electrons"}, "method": {"name": "Boltzmann equation at a constant relaxation time, on r²SCAN's bands with spin–orbit coupling and without rVV10", "program": "The DFT code and BoltzTraP2 26.3.1", "known_error": "In our tests on six undoped semimetals at 300 K, it had the wrong sign in four, and missed the measured coefficients by 9 to 177 μV/K. In later tests with the DFT code on ScAs and WSi₂, whose bands overlap by over 1 eV, it had the right signs, and missed their small coefficients by up to 7 μV/K. In our tests on 18 doped crystals with gaps under 1 eV in r²SCAN, it missed 76 measured coefficients by 24 μV/K in the median, and nine in ten by under 100."}, "notes": ["BoltzTraP2 interpolated the bands from 388 k-points that symmetry leaves distinct, and misses further points near the edges by about 2 meV.", "The undoped values hang on the gap, and the coefficient above all on the assumption that electrons and holes have the same relaxation time.", "Each mass is that of one parabolic band with as many electrons and the same conductivity or Seebeck coefficient. Those are of the electrons alone, and count the undoped crystal's own among them.", "The values without an axis are for grains of all orientations side by side.", "While one sign of carrier conducts, the coefficient depends on how the relaxation time changes with energy, and not on its length. The second set of values has scattering in proportion to the density of states, which in doped crystals missed measurements by more, nearly always falling short, and sometimes had the wrong sign.", "Doping only moves the Fermi level in the static crystal's bands, which is crude at 10²¹ per cm³. Phonon drag and polarons are left out, and whether the crystal can be so doped or so heated isn't calculated.", "The remaining notes are on the crystal's structure and ground state.", "The ground state's two gaps alone don't show whether spin–orbit coupling has inverted the bands.", "With spin–orbit coupling a gap in r²SCAN+rVV10 is usually too narrow, unless the bands are inverted, so it needn't be nearer the real one than the gap without."], "caution": "Some of these results are doubtful; see the notes after them.", "structure": {"cell": {"a": 7.955, "c": 10.702}, "sites": [["Ge", "3a", 0, 0, 0], ["Ge", "9b", 0.1599, 0.8401, 0.3338], ["Te", "3a", 0, 0, 0.5296], ["Se", "9b", 0.1672, 0.8328, 0.8763]], "relaxed_in": "r²SCAN+rVV10", "starting_structure": "an ordered model of a disordered alloy, made by putting other elements into a structure from the Materials Project or the Crystallography Open Database and relaxing it with the learned potential PET-OMat"}, "values": {"net_doping_per_cm3": [1e+18, 1e+19, 1e+20, 1e+21], "seebeck_coefficient_microvolt_per_K": {"300 K": [-203, -185, -65, -33], "600 K": [-30, -141, -132, -66], "900 K": [-8, -50, -171, -97]}, "seebeck_coefficient_with_scattering_by_density_of_states_microvolt_per_K": {"300 K": [-207, -124, -24, -7], "600 K": [-95, -129, -56, -16], "900 K": [-70, -83, -82, -22]}, "seebeck_coefficient_by_axis_microvolt_per_K": {"a": {"300 K": [-148, -183, -65, -35], "600 K": [43, -93, -138, -70], "900 K": [51, 6, -171, -102]}, "c": {"300 K": [-270, -187, -64, -30], "600 K": [-147, -200, -127, -60], "900 K": [-111, -138, -170, -89]}}, "conductivity_over_relaxation_time_1e18_per_ohm_m_s": {"300 K": [0.18, 1.1, 9.0, 65], "600 K": [1.3, 1.6, 8.5, 64], "900 K": [3.7, 3.9, 8.5, 62]}, "conductivity_over_relaxation_time_by_axis_1e18_per_ohm_m_s": {"a": {"300 K": [0.15, 0.83, 6.8, 59], "600 K": [1.2, 1.3, 6.6, 58], "900 K": [3.5, 3.5, 6.9, 56]}, "c": {"300 K": [0.24, 1.6, 13, 76], "600 K": [1.5, 2.1, 12, 76], "900 K": [4.1, 4.5, 12, 74]}}, "undoped_seebeck_coefficient_microvolt_per_K": {"300 K": -31, "600 K": -13, "900 K": -3}, "undoped_seebeck_coefficient_with_scattering_by_density_of_states_microvolt_per_K": {"300 K": -129, "600 K": -88, "900 K": -68}, "undoped_seebeck_coefficient_by_axis_microvolt_per_K": {"a": {"300 K": 55, "600 K": 61, "900 K": 56}, "c": {"300 K": -169, "600 K": -136, "900 K": -107}}, "undoped_conductivity_over_relaxation_time_1e18_per_ohm_m_s": {"300 K": 0.14, "600 K": 1.3, "900 K": 3.7}, "undoped_conductivity_over_relaxation_time_by_axis_1e18_per_ohm_m_s": {"a": {"300 K": 0.13, "600 K": 1.2, "900 K": 3.6}, "c": {"300 K": 0.16, "600 K": 1.4, "900 K": 4.1}}, "undoped_carriers_of_each_sign_per_cm3": {"300 K": 6.7e+17, "600 K": 7.4e+18, "900 K": 2.4e+19}, "fermi_level_above_the_conduction_band_bottom_eV": {"300 K": [-0.03, 0.03, 0.17, 0.48], "600 K": [-0.04, -0.01, 0.15, 0.47], "900 K": [-0.03, -0.01, 0.11, 0.45]}, "conductivity_mass_in_electron_masses": {"300 K": [0.25, 0.26, 0.31, 0.43], "600 K": [0.29, 0.29, 0.33, 0.44], "900 K": [0.33, 0.33, 0.36, 0.45]}, "seebeck_mass_in_electron_masses": {"300 K": [0.38, 0.4, 0.48, 1.1], "600 K": [0.46, 0.47, 0.56, 1.1], "900 K": [0.59, 0.59, 0.67, 1.2]}, "highest_power_factor_over_relaxation_time_1e10_W_per_m_K2_s": {"300 K": 7.2, "600 K": 28, "900 K": 58}, "doping_at_that_power_factor_per_cm3": {"300 K": 1e+21, "600 K": 1e+21, "900 K": 1e+21}, "seebeck_coefficient_at_that_power_factor_microvolt_per_K": {"300 K": -33, "600 K": -66, "900 K": -97}, "with_a_coefficient_of_at_least_100_microvolt_per_K": {"highest_power_factor_over_relaxation_time_1e10_W_per_m_K2_s": {"300 K": 4.3, "600 K": 21, "900 K": 57}, "doping_at_that_power_factor_per_cm3": {"300 K": 3e+19, "600 K": 3e+20, "900 K": 9e+20}, "seebeck_coefficient_at_that_power_factor_microvolt_per_K": {"300 K": -115, "600 K": -101, "900 K": -101}}, "gap_of_these_bands_eV": 0.13}, "ground_state": {"method": "r²SCAN+rVV10", "program": "dft", "energy_above_hull_meV_per_atom": 65, "magnetic_order": "none"}, "notes_on_the_results": {"notes": ["The undoped crystal's own electrons and holes change the coefficient by 10 μV/K or more up to 10¹⁸ per cm³ at 300 K, up to 10¹⁹ at 600 K and up to 10²⁰ at 900 K, and the second set's often at heavier doping and lower temperature too. Those values hang on the gap, and on giving electrons and holes the same relaxation time. r²SCAN usually makes a gap too narrow. HSE06 gives these bands a gap of 0.21 eV.", "The bands have a gap of 0.13 eV, against a gap of 0.24 eV without spin–orbit coupling. A narrow gap or an overlap can change much with the method, and these results with it.", "Within 0.3 eV of their bottom, the conduction bands have minima at the zone-boundary point k = (0, 0, 1.5) (one valley, shared by 2 bands) and at a point near k = (0.06, 0.87, 0.51) (one valley, with one spin, 0.28 eV higher). Here k is in the reciprocal axes of the conventional cell. Valleys with a barrier of under 15 meV between them count as one. Where the coupling parts the spins, a valley that is named for a point may lie beside it.", "The highest power factor is sought among the dopings of 10¹⁷ to 10²¹ per cm³ that give the coefficient the carriers' own sign, and leave the Fermi level within 0.5 eV of the gap. At 300, 600 and 900 K it is still rising at one of those limits. At 300, 600 and 900 K its coefficient is under 100 μV/K in size, so the carriers' own conduction of heat would leave a poor thermoelectric.", "The remaining notes are on the crystal's structure and ground state.", "In r²SCAN+rVV10, a gap as narrow as this crystal's is often half the real one, or less."]}, "run_times": {"this_property": ["r²SCAN single point, 2 runs (8 atoms): 5 s (54 k-points) and 8 s (200 k-points) on 4 vCPUs (AMD EPYC).", "r²SCAN single point with band energies, 4 runs (8 atoms, 112 k-points): from 7 s (bands at 27 k-points) to 14 s (bands at 101 k-points) on 4 vCPUs (AMD EPYC), summing to 36 s.", "r²SCAN+SOC single point with band energies, 4 runs (8 atoms, 108 k-points): from 15 s (bands at 31 k-points) to 47 s (bands at 215 k-points) on 16 vCPUs (AMD EPYC), summing to 2.0 min.", "BoltzTraP2, band interpolation and Boltzmann transport (8 atoms, 24 bands, 388 irreducible k-points): 24 s on 4 vCPUs (AMD EPYC).", "BoltzTraP2, band interpolation and search for valleys (8 atoms, 24 bands, 388 irreducible k-points): 16 s on 4 vCPUs (AMD EPYC).", "Together these used 38 vCPU-minutes."]}}